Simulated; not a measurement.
{"formula": "Ca6SnO8", "space_group": "Fm-3m", "property": "surface energy and band edges", "of": {"face": "(1 0 0)", "terminations": ["O, with Ca4O2 at 0.28 Å beneath it as cut", "Ca2SnO4, with O at 2.10 Å beneath it as cut"]}, "method": {"name": "r²SCAN on a slab, with HSE06 for the band edges that are marked so", "program": "dft", "known_error": "In our tests on ten faces, ionisation energies were on average 0.4 eV off in HSE06 and 0.8 in r²SCAN, and up to 1.1 and 1.7 too low (MgO), and seven faces' affinities 0.3 and 0.4 eV off on average, and up to 0.9 and 1.2; the surface energy is untested."}, "notes": ["The band edges are the crystal's own, and leave out the face's states in the gap, which either side may hold.", "The cut breaks 13.2 Ca–O (2.38 to 2.40 Å) and 2.2 Sn–O (2.10 Å) bonds per nm², for the two new faces together.", "The slab's two sides differ, so its energy and stress are their means, and any pair of numbers is in the order of the terminations.", "The slab is bare and stoichiometric. A learned potential (PET-OMat) chose its cut and starting positions, from which r²SCAN relaxed it, with its middle held. A reconstruction may have been missed.", "The values leave out spin–orbit coupling.", "The remaining notes are on the crystal's structure and ground state.", "The gap in r²SCAN is typically 20 to 30% too narrow, by our tests."], "caution": "Some of these results are doubtful; see the notes after them.", "structure": {"cell": {"a": 9.521}, "sites": [["Ca", "24d", 0, 0.25, 0.25], ["Sn", "4a", 0, 0, 0], ["O", "8c", 0.25, 0.25, 0.25], ["O", "24e", 0.2208, 0, 0]], "relaxed_in": "r²SCAN", "starting_structure": "a calculated one, made by putting other elements into a structure from the Materials Project or the Crystallography Open Database and relaxing it with the learned potential PET-OMat", "slab": {"atoms": 75, "thickness_A": 23.8, "surface_cell": {"a": 6.73, "b": 6.73, "gamma": 90.0}}}, "values": {"mean_surface_energy_J_per_m2": 0.8, "ionisation_energy_eV": [4.86, 5.22], "electron_affinity_eV": [0.97, 1.33], "ionisation_energy_hse06_eV": [5.52, 5.88], "electron_affinity_hse06_eV": [0.61, 0.98], "filled_surface_states_above_valence_top_eV": 0.39, "empty_surface_states_below_conduction_bottom_eV": 0.24, "mean_tensile_surface_stress_averaged_over_directions_N_per_m": 1.6, "outer_atoms_move_out_from_slab_middle_A": [{"O": -0.07}, {"Ca": 0.07, "Sn": -0.2, "O": -0.04}]}, "ground_state": {"method": "r²SCAN", "program": "dft", "energy_above_hull_meV_per_atom": 14, "magnetic_order": "none"}, "notes_on_the_results": {"notes": ["The lowest of the face's empty states lies only 1.21 eV under the lower of the two vacuum levels. If it's on that side, it may reach well outside the face."]}, "run_times": {"this_property": ["The learned potential PET-OMat, first guess at the structure, which DFT may not use (15 atoms): 9 s on 4 vCPUs (AMD EPYC).", "The learned potential PET-OMat, screening and relaxations of candidate slabs (at most 128 atoms, 7 faces): 2.0 min on 16 vCPUs (Intel Xeon).", "r²SCAN single point, 2 runs (75 atoms, 9 k-points, cell with vacuum): 20 to 37 s each on 16 vCPUs.", "r²SCAN single point, 3 runs: from 8 s (15 atoms, 54 k-points) to 33 s (45 atoms, 9 k-points, cell with vacuum) on 4 vCPUs (AMD EPYC), summing to 65 s.", "r²SCAN relaxation in a fixed cell, 2 runs (9 k-points, cell with vacuum): 21 s (45 atoms, 4 steps) and 25 s (75 atoms, 5 steps) on 16 vCPUs (AMD EPYC).", "r²SCAN single point with band energies (75 atoms, 9 k-points, bands at 10 k-points, cell with vacuum): 37 s on 16 vCPUs (AMD EPYC).", "r²SCAN single point with band energies (15 atoms, 3×3×3 k-mesh, bands at 1 k-point): 6 s on 4 vCPUs (AMD EPYC).", "HSE06 single point with band energies (15 atoms, 3×3×3 k-mesh, bands at 1 k-point): 12 s on 16 vCPUs (AMD EPYC).", "HSE06 single point (45 atoms, 4 k-points, cell with vacuum): 5.3 min on 16 vCPUs (AMD EPYC).", "Together these used 2.7 vCPU-hours."]}}